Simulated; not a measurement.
{"formula": "V0.733Nb0.267B", "space_group": "Cmcm", "property": "random alloy", "of": {"alloy": "V1-xNbxB", "x": 0.267}, "method": {"name": "r²SCAN on a special quasirandom cell of 60 atoms, at 0 K and without the entropy of mixing", "program": "The DFT code, and icet 4.0 for the arrangement", "known_error": "We have no test on such alloys, and in our tests on eight alloys of two metals, the mixing energy missed the measured or fitted one by 17 meV per atom on average, and by 48 in Cu–Au."}, "notes": ["Neither end member was found to have moments, and the cell was calculated without spin.", "The formation energy is relative to bcc V, bcc Nb and α-rhombohedral B.", "Our list of phases has no other structure of this formula, so none was compared."], "structure": {"cell": {"a": 3.116, "b": 8.234, "c": 3.02}, "sites": [[{"V": 0.733, "Nb": 0.267}, "4c", 0, 0.1466, 0.25], ["B", "4c", 0, 0.439, 0.25]], "relaxed_in": "r²SCAN", "starting_structure": "one between the relaxed VB and NbB, both begun in the structure of VB, which is a measured one from the Crystallography Open Database"}, "values": {"mixing_energy_meV_per_atom": 56.4, "interaction_parameter_eV_per_shared_site": 0.577, "formation_energy_eV_per_atom": -0.843, "density_g_per_cm3": 6.25, "volume_Å3_per_atom": 9.69, "volume_above_vegards_law_percent": 1.1}, "ground_state": {"method": "r²SCAN", "program": "dft", "energy_above_hull_meV_per_atom": 56}, "notes_on_the_results": {"notes": ["The mixing energy takes the end members on the cell's own k-points, and would be 56.3 meV per atom with them on their usual meshes. In our tests on small cells of metals, the k-points left errors of up to 4 meV per atom in the mixing energy.", "The structure is the supercell's average, in VB's symmetry, and the atoms lie up to 0.08 Å from its sites. A learned potential took the relaxation's first steps, and DFT finished it."]}, "run_times": {"this_property": ["r²SCAN single point, 14 runs: from 5 s (4 atoms, 864 k-points, light settings) to 9 s (8 atoms, 480 k-points, spin-polarised, light settings) on 4 vCPUs (AMD EPYC), summing to 89 s.", "r²SCAN single point, 4 runs: from 6 s (8 atoms, 486 k-points, spin-polarised, light settings) to 3.9 min (60 atoms, 180 k-points) on 16 vCPUs (AMD EPYC), summing to 4.4 min.", "r²SCAN relaxation, 2 runs (4 atoms, 6 steps): 7 s (864 k-points) and 9 s (1,056 k-points) on 4 vCPUs (AMD EPYC).", "r²SCAN relaxation, 3 runs: from 10 s (4 atoms, 5,760 k-points, 5 steps) to 2.2 min (60 atoms, 80 k-points, 4 steps) on 16 vCPUs (AMD EPYC), summing to 2.6 min.", "r²SCAN single point with band energies, 2 runs (4 atoms): 9 s (1,200 k-points, bands at 876 k-points) and 11 s (972 k-points, bands at 704 k-points) on 4 vCPUs (AMD EPYC).", "The learned potential PET-MAD, first guess at the structure, which DFT may not use (4 atoms): 11 s on 4 vCPUs (AMD EPYC).", "The learned potential PET-MAD, relaxations of the shaken end members, with the choice of their supercell (60 atoms): 25 s on 4 vCPUs (AMD EPYC).", "icet and the learned potential PET-MAD, search for a special quasirandom structure, and its relaxation to start DFT from (60 atoms): 35 s on 4 vCPUs (AMD EPYC).", "Together these used 2.1 vCPU-hours.", "Its runs, timed or not, include those on its pure end members."]}}